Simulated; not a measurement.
{"formula": "Hf2ZrGa", "space_group": "P4/mmm", "property": "orbital make-up of the electronic states", "method": {"name": "r²SCAN, with Löwdin's projections of the states", "program": "our DFT code", "known_error": "In our tests on 61 crystals, our DFT code and VASP agreed within 0.05 eV on a centre and 1 point on a share nine times in ten, but another choice of orbitals often changes a share by 10 to 60% of itself, and typically moves a centre by 0.1 eV, or by 0.3 for an early metal's d and 0.7 for a metal's p."}, "notes": ["Our DFT code projects the states on free atoms' orbitals, made orthogonal by Löwdin's method, and our own script averages over energy, so counts and shares are approximate.", "A shell's centre is the mean energy of the middle 80% of its filled states, over all its element's atoms, and its marks are the means around their 10% and 90% points. Its count includes its share of the bonds, so a formally empty shell has one too.", "Energies are from the Fermi level, and states are counted down to −17 eV. A shell may have gaps between its marks, so its centre is a mean and needn't be a level. Weight in a distant band can pull a mark far out, and the centre too.", "Densities of states are of both spins, and are converged to about 5%, except beside narrow peaks and in dips. Those at the Fermi level are averaged over about 0.1 eV, so beside a steep edge they take in its tail.", "The rest of the states lies in shells that aren't named, such as most elements' outer s, or in no orbital, as between the atoms. Most metals' empty p shells aren't projected on, so their neighbours' counts and shares take in part of that weight.", "These states are calculated without spin–orbit coupling, which would split Hf 5d."], "values": {"filled_shells": {"Hf 5d": {"electrons_per_atom": 3.0, "centre_eV": -1.68, "lower_mark_eV": -4.4, "upper_mark_eV": -0.3}, "Zr 4d": {"electrons_per_atom": 3.2, "centre_eV": -1.67, "lower_mark_eV": -4.2, "upper_mark_eV": -0.3}, "Ga 4s": {"electrons_per_atom": 1.1, "centre_eV": -6.99, "lower_mark_eV": -8.0, "upper_mark_eV": -4.8}, "Ga 4p": {"electrons_per_atom": 2.5, "centre_eV": -2.62, "lower_mark_eV": -4.6, "upper_mark_eV": -1.1}}, "states_at_the_fermi_level_per_eV_per_atom": 0.72, "mean_states_per_eV_per_atom_in_ranges_from_the_fermi_level": {"−1.5 to 0 eV": 0.83, "−0.3 to 0 eV": 0.89, "0 to 0.3 eV": 0.53, "0 to 1.5 eV": 0.84}, "shares_at_the_fermi_level_percent": {"Hf 5d": 52, "Zr 4d": 30, "Ga 4p": 8, "Ga 4s": 1, "the rest": 9}, "states_at_the_fermi_level_per_eV_per_atom_of_its_element": {"Hf 5d": 0.74, "Zr 4d": 0.87, "Ga 4s": 0.019, "Ga 4p": 0.23}}, "structure": {"cell": {"a": 4.307, "c": 4.318}, "sites": [["Hf", "2e", 0, 0.5, 0.5], ["Zr", "1a", 0, 0, 0], ["Ga", "1c", 0.5, 0.5, 0]], "relaxed_in": "r²SCAN", "starting_structure": "a calculated one from the Alexandria database"}, "ground_state": {"method": "r²SCAN", "program": "our DFT code", "energy_above_hull_meV_per_atom": 93, "magnetic_order": "none"}, "notes_on_the_results": {"notes": ["Within 1.5 eV of the Fermi level the density of states, per eV and atom and averaged over about 0.1 eV, is highest (1.50) at +0.85 eV. It stays above half of that from +0.38 to +1.08 eV. Within 1.5 eV of the Fermi level it is lowest (0.15) at the upper end of that range."]}, "run_times": {"this_property": ["Our DFT code, r²SCAN single point with density of states (4 atoms, 8×8×8 k-mesh, 15×15×15 k-mesh for the density of states): 24 s on 4 vCPUs (AMD EPYC)."]}}